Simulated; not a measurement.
{"formula": "BaIr2In3", "space_group": "Cmcm", "property": "Mössbauer parameters", "of": {"nucleus": "193Ir"}, "method": {"name": "r²SCAN", "program": "dft", "known_error": "These runs use's own PAW data, which differ from the ground state's."}, "notes": ["Spin–orbit coupling is left out, which can move the gradients at and beside Ir and In. In our tests it moved some heavy elements' by next to nothing, and Bi's in Bi₂Se₃ by over half."], "values": {"sites": {"Ir": {"isomer_shift_mm_per_s": -0.85, "quadrupole_splitting_mm_per_s": -2.83, "Vzz_1e21_V_per_m2": -18.4, "asymmetry": 0.06, "Vzz_axis": "towards a neighbouring Ir"}}}, "structure": {"cell": {"a": 11.135, "b": 8.557, "c": 5.936}, "sites": [["Ba", "4c", 0, 0.1483, 0.25], ["Ir", "8e", 0.2992, 0, 0], ["In", "4c", 0, 0.5501, 0.25], ["In", "8g", 0.196, 0.7778, 0.25]], "relaxed_in": "r²SCAN", "starting_structure": "a calculated one from the Alexandria database"}, "ground_state": {"method": "r²SCAN", "program": "dft", "energy_above_hull_meV_per_atom": 5, "magnetic_order": "none"}, "notes_on_the_results": {"notes": ["The parameters are for atoms at rest. Velocities are for the γ ray of 73 keV. The splitting has the sign of eQVzz, for the ground level's tabulated quadrupole moment Q of +751 mb (Stone, IAEA, INDC(NDS)-0833, 2021).", "By Löwdin's projections in the DFT code, Ir's d orbitals hold 8.20 electrons, and dxy + dx²−y² − (dxz + dyz)/2 − dz² is +0.12, with z along the axis of Vzz. These counts move charge from anions to cations, so they compare only between sites with like neighbours, and to about 0.03 electron. A positive imbalance makes Vzz more positive, but uneven p orbitals, which aren't counted, often outweigh it.", "The isomer shift is against Ir metal, from the density at the nucleus by a straight line that is fitted to the measured shifts of 7 sites. So few sites make the known error itself unsure, and five of them are complex ions, which we calculated in salts of our own choice."]}, "run_times": {"this_property": ["r²SCAN single point with electric field gradients (12 atoms, 672 k-points): 77 s on 4 vCPUs (Intel Xeon).", "r²SCAN single point with electric field gradients on a coarser k-mesh as a check (12 atoms, 336 k-points): 45 s on 4 vCPUs (Intel Xeon).", "r²SCAN single point (12 atoms, 336 k-points): 14 s on 16 vCPUs (AMD EPYC).", "Together these used 12 vCPU-minutes."]}}